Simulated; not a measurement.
{"formula": "Mg2PdSn", "space_group": "P6_3/mmc", "property": "band gap", "method": {"name": "HSE06, without phonons or spin–orbit coupling", "program": "dft", "known_error": "In our tests HSE06 closed several narrow gaps, of up to 0.3 eV, and an optical one of 0.75 eV. A zero can also be false where the real crystal has a lower symmetry."}, "values": {"band_gap_eV": 0.0, "band_gap_with_spin_orbit_eV": null}, "structure": {"cell": {"a": 4.618, "c": 8.534}, "sites": [["Mg", "4f", "1/3", "2/3", 0.5767], ["Pd", "2c", "1/3", "2/3", 0.25], ["Sn", "2b", 0, 0, 0.25]], "relaxed_in": "r²SCAN", "starting_structure": "a calculated one from the Alexandria database"}, "ground_state": {"method": "r²SCAN", "program": "dft", "energy_above_hull_meV_per_atom": 33, "band_gap_eV": 0.0, "band_gap_with_spin_orbit_eV": 0.0, "magnetic_order": "none"}, "notes_on_the_results": {"notes": ["HSE06 with spin–orbit coupling wasn't run, since so plain a metal would have no gap with it either."]}, "run_times": {"this_property": ["HSE06 single point with band energies (8 atoms, 144 k-points, bands at 4 k-points): 31 s on 16 vCPUs (AMD EPYC)."]}}